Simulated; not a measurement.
{"formula": "LaAg6Si2", "space_group": "P4/mmm", "property": "plasma frequency and Fermi velocity", "method": {"name": "r²SCAN", "program": "The DFT code and BoltzTraP2 26.3.1", "known_error": "In our tests on 28 metals, its plasma frequencies missed the measured ones by 13% in the median and were mostly too high, most of all in the magnets Fe and FeSn, at 1.7 and 2.6 times the measured."}, "notes": ["BoltzTraP2 interpolated the bands from 752 irreducible k-points. The sums over the Fermi surface are at 300 K, without spin–orbit coupling. The plasma frequency is Drude's, unscreened. All electrons are taken to have one mean free path λ, which isn't calculated. Correlations that make electrons heavier are left out."], "structure": {"cell": {"a": 4.302, "c": 9.114}, "sites": [["La", "1a", 0, 0, 0], ["Ag", "1b", 0, 0, 0.5], ["Ag", "1d", 0.5, 0.5, 0.5], ["Ag", "4i", 0, 0.5, 0.288], ["Si", "2h", 0.5, 0.5, 0.1289]], "relaxed_in": "r²SCAN", "starting_structure": "a calculated one from the Alexandria database"}, "values": {"plasma_frequency_eV": 4.8, "rms_fermi_velocity_1e5_m_per_s": 6.9, "resistivity_times_mean_free_path_1e-16_ohm_m2": 15.5, "lowest_plasma_frequency_eV": 4.54, "highest_plasma_frequency_eV": 5.28, "resistivity_times_mean_free_path_along_best_axis_1e-16_ohm_m2": 13.2, "resistivity_times_mean_free_path_along_worst_axis_1e-16_ohm_m2": 17.1}, "ground_state": {"method": "r²SCAN", "program": "dft", "energy_above_hull_meV_per_atom": 41, "magnetic_order": "none"}, "notes_on_the_results": {"notes": ["The plasma frequency is 4.54 eV in the ab plane and 5.28 along c, with a root mean square of 4.80. On their own k-mesh, these sums have 0.35 states per eV and atom at the Fermi level.", "The resistivity times λ is 17.1 × 10⁻¹⁶ Ω m² in the ab plane and 13.2 along c, with a harmonic mean of 15.5."]}, "run_times": {"this_property": ["r²SCAN single point with band energies (9 atoms, 294 k-points, bands at 56 k-points): 15 s on 4 vCPUs (AMD EPYC).", "r²SCAN single point with band energies, 6 runs (9 atoms, 294 k-points): from 9 s (bands at 288 k-points) to 19 s (bands at 320 k-points) on 16 vCPUs (AMD EPYC), summing to 90 s.", "BoltzTraP2, band interpolation and Boltzmann transport, 4 runs (9 atoms, 5 bands): from 7 s (56 irreducible k-points) to 10 s (752 irreducible k-points) on 4 vCPUs (AMD EPYC), summing to 32 s.", "Together these used 27 vCPU-minutes."]}}